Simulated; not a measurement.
{"formula": "SrSe2F10", "space_group": "C2/c", "property": "lattice thermal conductivity", "of": {"temperature_K": 600}, "method": {"name": "the phonons' Boltzmann equation with three-phonon, four-phonon and isotope scattering, and wave-like tunnelling between branches, on forces from r²SCAN+rVV10", "program": "The DFT code, phono3py 4.13 and FourPhonon 1.3, with our own scripts for the force constants", "known_error": "In our tests near 300 K, some in PBEsol, crystals that were too anharmonic for this method or had imaginary modes came out at 0.3 to 4 times the measured value."}, "notes": ["The crystal is taken as perfectly ordered, and any mixing of its elements on one kind of site, as in a solid solution, would usually lower the conductivity, and greatly if their masses differ widely.", "An element's sites are numbered in the order in which the structure lists them.", "Wavevectors q are in the reciprocal axes of the conventional cell.", "The remaining notes are on the crystal's structure and ground state.", "The gap of a halide in r²SCAN+rVV10 is typically 25 to 35% too narrow, by our tests."], "caution": "Some of these results are doubtful; see the notes after them.", "values": {"conductivity_W_per_m_K": null}, "structure": {"cell": {"a": 16.661, "b": 4.523, "c": 9.712, "beta": 112.51}, "sites": [["Sr", "4e", 0, 0.0637, 0.25], ["Se", "8f", 0.1533, 0.4407, 0.5654], ["F", "8f", 0.0574, 0.2486, 0.5477], ["F", "8f", 0.0719, 0.4187, 0.8693], ["F", "8f", 0.1092, 0.2809, 0.1559], ["F", "8f", 0.1661, 0.108, 0.462], ["F", "8f", 0.1996, 0.2537, 0.7385]], "relaxed_in": "r²SCAN+rVV10", "starting_structure": "a guess, made by putting other elements into a known structure and scaling its cell"}, "ground_state": {"method": "r²SCAN+rVV10", "program": "dft", "energy_above_hull_meV_per_atom": 0, "magnetic_order": "none"}, "notes_on_the_results": {"notes": ["The conductivity isn't settled, since at 600 K the calculated widths of its phonons are on average 12.3% of their frequencies, and we trust this perturbation theory only up to 8%. Without four-phonon scattering, whose calculated rates are unsure once they are so high, the mean width would be 7.8%. The fitted force constants give no imaginary phonon.", "Much of the heat would pass by tunnelling between modes, which this method overestimates in a crystal of weakly bound layers, chains or molecules. The solution itself came to 0.81 W/(m K), as a mean over directions. That and the figures below may be far off, and count as no values. In our tests, crystals that were too anharmonic mostly came out at 0.4 to 0.9 times their measured conductivities, but CuI at 4 times. The force constants were fitted to the forces in 70 randomly displaced supercells, with Born charges found by perturbation theory with r²SCAN.", "By direction, the solution came to 0.64 W/(m K) along a, 0.88 along b and 0.84 along c, and its principal values are 0.64, 0.88 and 0.90. The lowest lies 5° from a. The lowest isn't settled, since much of it is tunnelling between modes, which this method overestimates across weakly bound layers or chains.", "The heat capacity is 3.03 MJ/(m³ K). In displacements as large as classical thermal motion's, the cubic forces are 23% of the harmonic ones. The strongest bonds set that figure, which says little of a loosely held atom. Over all the modes, most of which carry little heat, the phonons' widths are on average 12.3% of their frequencies, and would be 7.8% without four-phonon scattering. Four-phonon collisions make 26% of the scattering of those that carry the heat.", "Half of the heat is carried by phonons below 49 cm⁻¹, and nine tenths below 515, in a spectrum that reaches 667. Half is carried by free paths of over 1.3 nm, in modes that hold 1.7% of the heat capacity. Half is carried by phonons that are faster than 1.7 km/s, and half by those that live longer than 0.78 ps. These medians follow whichever modes still carry the heat, so more scattering can raise them.", "By frequency, in steps of 100 cm⁻¹ from zero, the shares of the heat are 68, 8, 3, 6, 4 and 10%, with 1% above 600. By branch, counted from the lowest at each wavevector, the first 6 carry 17, 18, 17, 4, 3 and 2%, and the other 72 together 39%.", "These are the 8 modes with the largest shares of the heat on this mesh of 270 wavevectors, each with its number of equivalent wavevectors, its frequency, speed and lifetime, and their joint share: branch 3 at q = (0, 1/9, 0), ×2, 36 cm⁻¹, 4.2 km/s, 2.3 ps, 2.6%; branch 1 at q = (0, 0, 1/5), ×2, 14 cm⁻¹, 2.0 km/s, 10.0 ps, 2.2%; branch 3 at q = (0, 0, 1/5), ×2, 23 cm⁻¹, 3.0 km/s, 4.3 ps, 2.1%; branch 3 at q = (1/3, 1/9, 0), ×4, 41 cm⁻¹, 3.5 km/s, 1.6 ps, 1.9%; branch 3 at q = (1/3, 0, 0), ×2, 24 cm⁻¹, 3.1 km/s, 3.7 ps, 1.8%; branch 2 at q = (1/3, 0, 0), ×2, 14 cm⁻¹, 2.3 km/s, 5.5 ps, 1.5%; branch 3 at q = (0, 1/9, 1/5), ×4, 43 cm⁻¹, 3.5 km/s, 1.2 ps, 1.5%; branch 2 at q = (1/3, 0, −1/5), ×2, 13 cm⁻¹, 1.8 km/s, 8.1 ps, 1.5%. The modes nearest Γ also stand for the longer waves that the mesh misses, so their shares, and those of the lowest frequencies, depend on the mesh. The four-phonon rates are sampled at random, so the lifetime and share of a mode that is scattered mostly that way can be far off.", "It would be 15% higher without four-phonon scattering, the same with one isotope of each element, and the same by relaxation times, which treat every collision as resisting the flow. Tunnelling between modes gives 64% of it, or 0.51 W/(m K), which is left out of the shares of the heat above. Our own correction for the longest sound waves, which phono3py's mesh samples poorly, gives 4% of the conductivity. In grains of 100 nm, whose walls scatter every phonon, it is 0.80 W/(m K), or 99% as much. That includes 0.51 W/(m K) of tunnelling, which was calculated again with the walls' scattering added to the modes' widths. Of the heat in those grains, tunnelling aside, half is carried below 52 cm⁻¹ and nine tenths below 516, and the lowest three branches carry 50%. Tunnelling isn't calculated again for the mean values without four-phonon scattering and with one isotope of each element, but is held at 0.51 W/(m K).", "By the fitted force constants, the lowest optical mode at Γ is 47 cm⁻¹, with 36% of its kinetic energy on F (16% on F5), 32% on Sr and 32% on Se; and the lowest mode of the waves that double the cell, at the zone-boundary point q = (1, 0, 0), is 22 cm⁻¹, moving the atoms mostly along c, with 46% of its kinetic energy on F (11% on F1), 32% on Se and 22% on Sr. Under 40 cm⁻¹ the fit can be off by tens of cm⁻¹, and can hide a weak instability. A mode can be low because its atoms are heavy, so these shares needn't show which atom is held most loosely.", "At 600 K its phonons are strongly damped. Heat then also shifts their frequencies, which is left out, and can change the value by a third or more.", "A separate calculation of its harmonic spectrum, by frozen waves, found no imaginary mode at its own wavevectors."]}, "run_times": {"this_property": ["Drawing of randomly displaced supercells: 3 s on 4 vCPUs (AMD EPYC).", "r²SCAN+rVV10 single point, 74 runs: from 10 s (130 atoms, 2 k-points) to 63 s (130 atoms, 8 k-points) on 16 vCPUs, summing to 30 min.", "r²SCAN DFPT permittivity and Born charges with their ground state (26 atoms, 36 k-points, further k-points of its own for the field's response): 27 s on 16 vCPUs (Intel Xeon).", "phono3py and FourPhonon, phonon Boltzmann transport with three-phonon scattering and randomly sampled four-phonon processes, after a fit of force constants to given forces (26 atoms, 270 three-phonon q-points): 10 min on 16 vCPUs (Intel Xeon).", "Together these used 11 vCPU-hours."]}}